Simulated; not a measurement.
{"formula": "MgHf4GaC2", "space_group": "P-6m2", "property": "plasma frequency and Fermi velocity", "method": {"name": "r²SCAN", "program": "The DFT code and BoltzTraP2 26.3.1", "known_error": "In our tests on 28 metals, its plasma frequencies missed the measured ones by 13% in the median and were mostly too high, most of all in the magnets Fe and FeSn, at 1.7 and 2.6 times the measured."}, "notes": ["BoltzTraP2 interpolated the bands from 320 irreducible k-points. The sums over the Fermi surface are at 300 K, without spin–orbit coupling. The plasma frequency is Drude's, unscreened. All electrons are taken to have one mean free path λ, which isn't calculated. Correlations that make electrons heavier are left out."], "values": {"plasma_frequency_eV": 4.04, "rms_fermi_velocity_1e5_m_per_s": 5.45, "resistivity_times_mean_free_path_1e-16_ohm_m2": 17.7, "lowest_plasma_frequency_eV": 1.5, "highest_plasma_frequency_eV": 4.83, "resistivity_times_mean_free_path_along_best_axis_1e-16_ohm_m2": 12.8, "resistivity_times_mean_free_path_along_worst_axis_1e-16_ohm_m2": 77.3}, "structure": {"cell": {"a": 3.277, "c": 14.814}, "sites": [["Mg", "1a", 0, 0, 0], ["Hf", "2g", 0, 0, 0.3481], ["Hf", "2h", "1/3", "2/3", 0.1806], ["Ga", "1d", "1/3", "2/3", 0.5], ["C", "2i", "2/3", "1/3", 0.2642]], "relaxed_in": "r²SCAN", "starting_structure": "a calculated one from the Open Quantum Materials Database"}, "ground_state": {"method": "r²SCAN", "program": "dft", "energy_above_hull_meV_per_atom": 70, "magnetic_order": "none"}, "notes_on_the_results": {"notes": ["The plasma frequency is 4.83 eV in the ab plane and 1.50 along c, with a root mean square of 4.04. On their own k-mesh, these sums have 0.36 states per eV and atom at the Fermi level.", "The resistivity times λ is 12.8 × 10⁻¹⁶ Ω m² in the ab plane and 77.3 along c, with a harmonic mean of 17.7."]}, "run_times": {"this_property": ["r²SCAN single point with band energies, 2 runs (8 atoms, 432 k-points): 25 s (bands at 72 k-points) and 44 s (bands at 132 k-points) on 4 vCPUs.", "r²SCAN single point with band energies, 3 runs (8 atoms, 432 k-points, bands at 320 k-points): 17 to 25 s each on 16 vCPUs, summing to 59 s.", "BoltzTraP2, band interpolation and Boltzmann transport, 3 runs (8 atoms, 5 bands): from 4 s (72 irreducible k-points) to 4 s (320 irreducible k-points) on 4 vCPUs (AMD EPYC), summing to 12 s.", "Together these used 21 vCPU-minutes."]}}